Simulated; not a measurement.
{"formula": "InGaP2", "space_group": "P-4m2", "property": "core-level shift in X-ray photoemission", "of": {"line": "In 3d", "reference": "indium, in space group 139"}, "method": {"name": "r²SCAN without spin–orbit coupling, with a core electron taken out of one atom in a supercell of 32 atoms, and the valence electrons relaxed (ΔSCF). Our own script subtracts the reference crystal's result", "program": "VASP 6.6.1, with our DFT code and pydefect 0.10.1 for a charged supercell's images", "known_error": "In our tests on 31 lines of mostly covalent crystals with a gap and no oxygen or halogen, it missed the measured shifts by 0.3 eV on average, usually too high, and by about 0.9 in diamond, AlN and ZnS, while in ionic oxides most shifts were about 1 eV too high."}, "notes": ["The hole leaves the supercell charged. The screening part includes a correction of +0.24 eV for its periodic images, with the electrons' permittivity of 9.6 to 9.7 that our DFT code gives in r²SCAN.", "Counted from the valence band's top, as the known error's measurements of such crystals are too, a shift tells as much of that top as of the atom's charge. Counted from the Fermi level, as most spectra are, the line would lie higher by up to that top's real distance from the conduction band. The top is r²SCAN's, whose error differs between kinds of state, so a small shift between two crystals with unlike tops may be the functional's.", "A positive shift is a higher binding energy than the reference's. The initial-state part is from the level's depth in the ground state, and the screening part is positive where the hole is screened less well than in the reference. Satellites, vibrations and surfaces are left out.", "The level's depth is from the crystal's own cell, and the screening part from two runs of the supercell with the same settings, with the hole and without. There the hole's atom is a species of its own, and the others may have softer PAW files.", "The reference was calculated at its measured structure.", "The remaining notes are on the crystal's structure and ground state.", "The gap in r²SCAN is typically 20 to 30% too narrow, by our tests."], "caution": "The crystal's structure or ground state is in some doubt; see the notes after the results.", "values": {"binding_energy_from_the_valence_band_top_eV": 443.81, "binding_energy_shift_eV": -0.09, "initial_state_part_eV": -0.69, "screening_part_eV": 0.6, "counted_from": "the valence band's top", "reference_counted_from": "the Fermi level"}, "structure": {"cell": {"a": 4.002, "c": 5.718}, "sites": [["In", "1a", 0, 0, 0], ["Ga", "1c", 0.5, 0.5, 0.5], ["P", "2g", 0, 0.5, 0.2714]], "relaxed_in": "r²SCAN", "starting_structure": "an ordered model of a disordered alloy, made by putting other elements into a structure from the Materials Project or the Crystallography Open Database and relaxing it with the learned potential PET-OMat"}, "ground_state": {"method": "r²SCAN", "program": "our DFT code", "energy_above_hull_meV_per_atom": 29, "magnetic_order": "none"}, "notes_on_the_results": {"notes": ["The remaining notes are on the crystal's structure and ground state.", "Another structure of this formula, one from Alexandria in space group I-42d, lies 17 meV per atom below the crystal."]}, "run_times": {"this_property": ["Our DFT code, r²SCAN DFPT permittivity and Born charges with their ground state (4 atoms, 245 k-points, 1,521-point k-mesh for the density and further k-points of its own for the field's response): 58 s on 4 vCPUs (AMD EPYC).", "pydefect, image-charge correction: 2 s on 4 vCPUs (AMD EPYC).", "Its runs, timed or not, include those on its reference."]}}